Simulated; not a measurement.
{"formula": "Ca3SiO", "space_group": "Pnma", "property": "surface energy and band edges", "of": {"face": "(1 0 0)", "termination": "Ca, with CaSiO at 1.57 Å beneath it as cut"}, "method": {"name": "r²SCAN on a slab, with HSE06 for the band edges that are marked so", "program": "dft", "known_error": "In our tests on ten faces, ionisation energies were on average 0.4 eV off in HSE06 and 0.8 in r²SCAN, and up to 1.1 and 1.7 too low (MgO), and seven faces' affinities 0.3 and 0.4 eV off on average, and up to 0.9 and 1.2; the surface energy is untested."}, "notes": ["The band edges are the crystal's own, and leave out the face's states in the gap.", "The cut parts a slightly buckled plane of atoms, and a face that ends in the whole plane can have very different values.", "The cut breaks 19.2 Ca–Si (3.28 to 3.55 Å) and 6.4 Ca–O (2.36 Å) bonds per nm², for the two new faces together.", "The slab is bare and stoichiometric. A learned potential (PET-OMat) chose its cut and starting positions, from which r²SCAN relaxed it, with its middle held. A reconstruction may have been missed."], "caution": "Some of these results are doubtful; see the notes after them.", "structure": {"cell": {"a": 6.638, "b": 9.396, "c": 6.656}, "sites": [["Ca", "4c", -0.0016, 0.25, 0.035], ["Ca", "8d", 0.2366, 0.5177, 0.2634], ["Si", "4c", 0.0055, 0.25, 0.5009], ["O", "4a", 0, 0, 0]], "relaxed_in": "r²SCAN", "starting_structure": "a measured one from the Crystallography Open Database", "slab": {"atoms": 60, "thickness_A": 19.9, "surface_cell": {"a": 6.66, "b": 9.4, "gamma": 90.0}}}, "values": {"surface_energy_J_per_m2": 0.86, "ionisation_energy_eV": 1.71, "electron_affinity_eV": 1.39, "ionisation_energy_hse06_eV": 1.8, "electron_affinity_hse06_eV": 1.18, "gap_at_face_eV": 0.15, "empty_surface_states_below_conduction_bottom_eV": 0.18, "tensile_surface_stress_averaged_over_directions_N_per_m": 0.7, "outer_atoms_move_out_from_slab_middle_A": {"Ca": -0.35}}, "ground_state": {"method": "r²SCAN", "program": "dft", "energy_above_hull_meV_per_atom": 0, "magnetic_order": "none"}, "notes_on_the_results": {"notes": ["The ionisation energy lies outside the usual range, so it may be wrong.", "The surface stress isn't converged with thickness: a thinner slab gives 0.5 N/m.", "The remaining notes are on the crystal's structure and ground state.", "In r²SCAN, a gap as narrow as this crystal's is often half the real one, or less."]}, "run_times": {"this_property": ["The learned potential PET-OMat, first guess at the structure, which DFT may not use (20 atoms): 9 s on 4 vCPUs (AMD EPYC).", "The learned potential PET-OMat, screening and relaxations of candidate slabs, 3 runs (at most 128 atoms): from 71 s (1 face) to 4.9 min (12 faces) on 16 vCPUs (AMD EPYC), summing to 7.3 min.", "r²SCAN relaxation in a fixed cell, 7 runs (cell with vacuum): from 51 s (40 atoms, 12 k-points, 5 steps) to 6.1 min (120 atoms, 18 k-points, 5 steps) on 16 vCPUs, summing to 14 min.", "r²SCAN single point, 14 runs: from 17 s (40 atoms, 60 k-points) to 10 min (120 atoms, 45 k-points, cell with vacuum) on 16 vCPUs, summing to 34 min.", "r²SCAN single point, 5 runs: from 21 s (20 atoms, 90 k-points) to 59 s (40 atoms, 6 k-points, cell with vacuum) on 4 vCPUs (AMD EPYC), summing to 3.0 min.", "r²SCAN single point with band energies, 3 runs (bands at 14 k-points, cell with vacuum): from 84 s (60 atoms, 15 k-points) to 12 min (120 atoms, 45 k-points) on 16 vCPUs (AMD EPYC), summing to 15 min.", "r²SCAN single point with band energies, 2 runs (20 atoms, bands at 1 k-point): 15 s (32 k-points) and 15 s (54 k-points) on 4 vCPUs (AMD EPYC).", "HSE06 single point (20 atoms, 32 k-points): 24 s on 16 vCPUs (AMD EPYC).", "HSE06 single point, 2 runs (40 atoms, 6 k-points, cell with vacuum): 13 to 18 min each on 16 vCPUs (AMD EPYC).", "HSE06 single point (80 atoms, 8 k-points, cell with vacuum): 85 min on 32 vCPUs (AMD EPYC).", "Together these used 73 vCPU-hours.", "These runs were for 4 cuts of its faces together."]}}